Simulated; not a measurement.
{"formula": "NaSmSe2", "space_group": "R-3m", "property": "point defect", "of": {"defect": "Sm on Na's site"}, "method": {"name": "HSE06 supercell at one k-point, with the atoms held where r²SCAN+rVV10 left them after a search in PBEsol, and corrected for its size, with the 4f electrons of Sm held in the core, as many as Sm³⁺ has", "program": "VASP 6.6.1, with our DFT code for the band gap and the permittivities, and pydefect 0.10.1 for the correction", "known_error": "This sort of defect wasn't checked systematically, but donors' levels deeper than 0.1 eV were 0.3 eV from measured ones on average, and anion vacancies' 0.5 eV; any level at which the 4f shell of Sm gains or loses an electron is missing, and so is any charge that needs one."}, "notes": ["Charges from +2 to 0 were calculated, in a supercell of 48 atoms whose images lie 11.1 Å apart. There, at one mean-value k-point, away from Γ, VASP relaxed ten defect structures with PBEsol, and then, with r²SCAN+rVV10, the best at each charge that the defect held. A relaxation stops, often at its first step in the second functional, once it is predicted to gain under 4 meV more in the first or 8 meV in the second, and that gain is counted. One that runs out of steps may have up to 50 meV left. The size correction (after Kumagai and Oba) uses a static permittivity of 9.2 to 16.2 by axis.", "Only the nearest neighbours are listed, so longer bonds may be left out.", "The remaining notes are on the crystal's structure and ground state.", "Sm is calculated as trivalent, with its 4f electrons held in the core, so their moment and levels are left out. Its PAW file is pslibrary's, regenerated with an added f projector that was set by agreement with VASP.", "Sm's empty 4f level may really lie below the conduction band, and narrow the gap.", "The gap in r²SCAN+rVV10 is usually too narrow, unless a real 4f level lies inside it."], "caution": "Some of these results are doubtful; see the notes after them.", "values": {"host_band_gap_eV": 2.54, "stable_charges": [2, 1, 0], "further_charges_may_be_stable": true, "transition_levels": [{"charges": "+2/+1", "above_valence_band_eV": 2.4, "below_conduction_band_eV": 0.14, "kind": "shallow donor"}, {"charges": "+1/0", "above_valence_band_eV": 2.5, "below_conduction_band_eV": 0.04, "kind": "shallow donor"}]}, "structure": {"cell": {"a": 4.191, "c": 20.617}, "sites": [["Na", "3a", 0, 0, 0], ["Sm", "3b", 0, 0, 0.5], ["Se", "6c", 0, 0, 0.2458]], "relaxed_in": "r²SCAN+rVV10", "starting_structure": "a calculated one from the Materials Project"}, "ground_state": {"method": "r²SCAN+rVV10", "program": "our DFT code", "energy_above_hull_meV_per_atom": 0, "magnetic_order_without_4f_moments": "none"}, "notes_on_the_results": {"notes": ["VASP then ran HSE06 on two of the defect's structures and on the perfect cell, with the atoms held. Those are the states that were stable in r²SCAN or might become so, and the hybrid hasn't tested any other charge. The valence-band top is the perfect cell's highest level, moved by r²SCAN's step from its k-point to the true top, and the gap of 2.5 eV is HSE06's by our DFT code. The 4f electrons of Sm are held in the core, so any band edge, level or trapping that they would bring is left out.", "As the Fermi level rises through the gap, the defect's charge goes from +2 to +1, then 0. (+2/+1) is shallow: no deeper state of its electron was found, and a hydrogen-like model with a calculated band mass of 0.47 free-electron masses binds it by roughly 0.14 eV. (+1/0) is shallow: no deeper state of its electron was found, and a hydrogen-like model with a calculated band mass of 0.47 free-electron masses binds it by roughly 0.036 eV. No negative state was found to be stable in the gap.", "Counting from the valence-band top, the study from r²SCAN+rVV10's energies, in the same gap, has (+2/+1) shallow, about 0.14 eV from the conduction-band bottom by a hydrogen-like model; (+1/0) shallow, about 0.036 eV from the conduction-band bottom by a hydrogen-like model.", "At a charge of +2, it has 6 Se at 2.94 Å, where Na had 6 Se at 3.02 Å.", "In HSE06 some of the charge is in a band at a charge of +1, so that state is left out.", "No run was made at a negative charge, since the search stops where PBEsol shows no level of the defect's own for more electrons, so such a state isn't ruled out.", "These further numbers aren't settled. A state at a charge of +1 isn't counted, since some of the charge is in a band. If it is counted, then by HSE06's own states, at +2 and +1, (+2/+1) lies 0.32 eV below the conduction-band bottom. The energy of so spread an electron depends on the cell. At its one k-point, the perfect crystal's lowest empty level lies 0.26 eV above the conduction-band bottom, and the electron gains up to 0.10 eV by exchange with itself.", "A shallow level's depth isn't the hybrid's own, since the model takes its mass and permittivity from the study in r²SCAN. HSE06 often makes so wide a gap too narrow, by a few tenths of an eV or, in the widest, by over 2 eV, so levels may lie further from one edge or both than is given, and one just inside the true gap may be missed.", "The remaining notes are on the crystal's structure and ground state.", "An estimate puts this formula's other structure higher. It rests on a stored DFT result in VASP's r²SCAN+rVV10, shifted by a fit to the scale of our DFT code's r²SCAN+rVV10. Only the shift depends on a structure that a learned potential relaxed."]}, "run_times": {"this_property": ["Our DFT code, r²SCAN single point, 2 runs (4 atoms): 6 s (108 k-points) and 8 s (392 k-points) on 4 vCPUs (AMD EPYC).", "Our DFT code, r²SCAN single point with band energies, 3 runs (4 atoms): from 5 s (196 k-points, bands at 4 k-points) to 9 s (108 k-points, bands at 68 k-points) on 4 vCPUs (AMD EPYC), summing to 20 s.", "Our DFT code, HSE06 single point with band energies (4 atoms, 108 k-points, bands at 1 k-point): 18 s on 16 vCPUs (AMD EPYC).", "Our DFT code, r²SCAN DFPT Γ-point phonons, permittivity and Born charges with their ground state (4 atoms, 196 k-points, 256-point k-mesh for the field's response in a reduced basis, 1,944-point k-mesh for the sum of the electric susceptibility): 4.8 min on 4 vCPUs (AMD EPYC).", "pydefect, finite-size charge corrections, 8 runs: 2 s each on 4 vCPUs (AMD EPYC), summing to 16 s.", "Its runs, timed or not, include those on the perfect crystal, and the semilocal search for the defect's structures."]}}